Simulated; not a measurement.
{"material": "amorphous Hf₇₆Sc₁₈Zr₆ oxide", "family": "amorphous high-κ oxides", "design": {"base": "Hf", "second": "Zr", "second_percent": 6, "third": "Sc", "third_percent": 18, "fourth": null, "fourth_percent": 0, "nitrogen": 0}, "nominal_atomic_percent": {"Hf": 26.12, "O": 65.64, "Sc": 6.19, "Zr": 2.06}, "method": "One cell of this glass, which learned potentials quenched from the melt and DFT then relaxed. One cell's values scatter about the glass's. Springs kept the hot anions from pairing. So fast a quench leaves more disorder than a real glass has, and the composition may really crystallise or unmix. VASP then calculated the cells in r²SCAN+rVV10 at one k-point, without spin. A cell counts as relaxed if no force is over 0.15 eV/Å. A learned potential proposes how the ions follow a strain or a field, and directions in which it slides are pinned. That can leave one cell's modulus a fifth too high. The moduli are Voigt's averages, an upper bound. Neighbours are counted within 1.32 times the cation's usual distance to its three nearest anions, and their means are over the cations. The mean bond length averages each kind of bond's median. The formation energy is from the elements' crystals and molecules, whose runs had their own cutoff and k-meshes, with no correction. The electrons' responses are plain r²SCAN's. The spectrum is of independent electrons on a finer mesh, with the empty bands raised by HSE06's shift. Tauc's line is fitted where α is 30,000 to 200,000 per cm, and no gap is given where it ends well below the cells' lowest transitions. The index is at 633 nm, from ε∞ in a finite field, with that spectrum's dispersion.", "check_against_measurements": {"summary": "Against measurements on dense films and bulk glasses of oxides and oxynitrides, this method's mean error, and its root-mean-square error in a change, were: density 1% low and 5% (45 cases); Young's modulus 18% low and 21% (29 cases); index 1% high and 3% (34 cases); dielectric constant κ 3% low and 37% (76 cases); Tauc gap 13% low and 23% (31 cases, and 1 with no value). Over amorphous materials of all sorts, they were 1% high and 2% for 50 bond lengths, and 1% high and 13% for 53 coordination numbers. No formation energy or thermal conductivity was compared.", "properties": {"density": {"bar": "met", "least_change_taken_as_resolved": "12%"}, "Young's modulus": {"bar": "missed, with an error in a change of 21% (23% among films), against a bar of 11% and 64% for predicting no change", "least_change_taken_as_resolved": "26%"}, "refractive index": {"bar": "missed, with an error in a change of 4.1% among films, against a bar of 3.5% and 19% for predicting no change", "least_change_taken_as_resolved": "7%"}, "dielectric constant κ": {"bar": "missed, with an error in a change of 37% (45% among films), against a bar of 15% and 90% for predicting no change", "least_change_taken_as_resolved": "57%"}, "Tauc gap": {"bar": "missed, with an error in a change of 23%, against a bar of 9% and 39% for predicting no change", "least_change_taken_as_resolved": "26%"}, "mean bond length": {"bar": "missed, with an error in a change of 2.7% among films, against a bar of 2% and 22% for predicting no change", "least_change_taken_as_resolved": "4%"}, "mean coordination number": {"bar": "missed, with an error in a change of 13% (15% among films), against a bar of 10% and 69% for predicting no change", "least_change_taken_as_resolved": "17%"}}}, "atoms_in_the_cell": {"Hf": 26, "O": 65, "Sc": 6, "Zr": 2}, "density_g_per_cm3": 8.796, "youngs_modulus_gpa": 158.663, "mean_coordination": 6.529, "mean_bond_length_angstrom": 2.117, "formation_energy_ev_per_atom": -3.757, "bulk_modulus_gpa": 140.295, "shear_modulus_gpa": 60.489, "failures": [], "structure_from_the_learned_potential": {"cubic_cell_side_angstrom": 10.538, "positions_angstrom": {"Hf": [[9.975, 2.433, 9.393], [5.367, 0.504, 2.966], [8.251, 0.343, 7.791], [8.122, 8.792, 1.673], [5.658, 7.626, 9.89], [0.002, 4.396, 6.291], [0.907, 1.215, 6.694], [3.715, 9.938, 9.061], [8.109, 9.289, 4.909], [2.851, 8.97, 1.565], [5.53, 3.905, 10.033], [8.675, 5.865, 4.028], [0.444, 9.209, 9.513], [0.121, 6.729, 1.572], [2.597, 3.513, 8.743], [8.39, 5.574, 9.794], [6.071, 7.31, 6.724], [10.353, 0.593, 2.147], [2.29, 7.057, 7.554], [3.073, 1.661, 0.762], [5.532, 4.329, 4.589], [3.639, 9.529, 5.4], [5.337, 7.314, 3.185], [4.791, 1.815, 6.848], [2.595, 2.408, 4.093], [9.129, 7.618, 7.331]], "O": [[1.498, 1.855, 2.262], [0.749, 2.654, 5.308], [1.38, 5.291, 1.06], [9.783, 9.818, 0.729], [2.07, 9.152, 8.141], [4.213, 1.32, 9.574], [9.673, 2.226, 0.932], [4.271, 0.893, 4.842], [5.767, 9.553, 9.389], [4.596, 3.488, 8.178], [9.954, 8.599, 5.807], [2.329, 7.891, 5.551], [1.852, 5.372, 6.429], [0.718, 3.291, 7.897], [1.431, 2.506, 10.197], [6.076, 5.367, 6.252], [2.472, 5.54, 8.936], [2.085, 10.376, 10.511], [6.383, 2.825, 5.884], [7.363, 9.132, 6.84], [3.888, 3.359, 5.279], [9.824, 4.336, 10.074], [4.314, 10.277, 7.112], [4.05, 2.078, 2.59], [6.676, 5.734, 3.46], [6.724, 2.98, 3.374], [6.419, 1.158, 7.883], [9.126, 0.476, 5.89], [8.288, 1.197, 9.624], [4.206, 5.82, 4.135], [4.382, 7.438, 7.803], [6.99, 0.021, 1.569], [4.274, 10.503, 1.199], [6.918, 0.436, 4.438], [1.391, 7.329, 3.074], [4.96, 5.78, 10.211], [7.934, 7.12, 5.549], [9.072, 7.204, 0.323], [8.92, 2.513, 7.299], [10.525, 5.85, 4.867], [1.728, 10.535, 5.303], [7.202, 7.004, 8.562], [9.156, 5.47, 7.544], [3.701, 8.195, 10.202], [1.314, 7.888, 0.419], [8.644, 4.12, 5.198], [1.91, 4.134, 3.408], [5.166, 8.117, 5.186], [2.696, 1.831, 7.332], [6.448, 7.738, 1.141], [1.413, 9.898, 2.657], [9.231, 2.064, 3.245], [6.97, 8.605, 3.387], [6.272, 2.473, 0.713], [9.483, 4.791, 2.354], [0.373, 7.395, 8.302], [9.243, 7.453, 2.906], [0.065, 0.605, 8.445], [7.17, 4.15, 8.913], [9.41, 9.88, 3.404], [3.555, 3.655, 0.166], [4.176, 9.32, 3.323], [7.246, 4.826, 0.738], [3.797, 7.151, 1.895], [9.095, 9.15, 8.666]], "Sc": [[2.161, 5.926, 4.4], [7.527, 4.091, 7.047], [6.386, 0.743, 10.222], [0.72, 8.825, 4.302], [3.033, 6.086, 0.275], [0.598, 3.644, 1.74]], "Zr": [[7.936, 3.218, 1.78], [8.148, 2.027, 4.905]]}}, "structure_relaxed_by_dft": {"cubic_cell_side_angstrom": 10.5, "positions_angstrom": {"Hf": [[9.924, 2.449, 9.377], [5.42, 0.701, 2.944], [8.209, 0.321, 7.795], [8.138, 8.76, 1.684], [5.633, 7.621, 9.861], [10.464, 4.345, 6.27], [0.868, 1.148, 6.665], [3.7, 9.919, 8.959], [8.094, 9.243, 4.914], [2.903, 8.979, 1.542], [5.512, 3.881, 9.975], [8.641, 5.875, 4.015], [0.438, 9.179, 9.499], [0.165, 6.685, 1.561], [2.566, 3.521, 8.675], [8.364, 5.55, 9.778], [6.032, 7.298, 6.708], [10.31, 0.598, 2.158], [2.261, 7.048, 7.517], [3.064, 1.693, 0.74], [5.463, 4.296, 4.544], [3.644, 9.497, 5.292], [5.343, 7.291, 3.147], [4.758, 1.817, 6.814], [2.554, 2.325, 4.114], [9.096, 7.572, 7.322]], "O": [[1.487, 1.821, 2.264], [0.707, 2.612, 5.309], [1.419, 5.233, 1.085], [9.766, 9.796, 0.73], [2.015, 9.17, 8.077], [4.214, 1.328, 9.499], [9.618, 2.237, 0.948], [4.269, 0.933, 4.784], [5.772, 9.534, 9.314], [4.577, 3.502, 8.121], [9.937, 8.562, 5.808], [2.323, 7.871, 5.526], [1.825, 5.33, 6.438], [0.683, 3.265, 7.873], [1.416, 2.493, 10.147], [6.003, 5.368, 6.198], [2.466, 5.546, 8.906], [2.116, 10.351, 10.47], [6.334, 2.838, 5.849], [7.342, 9.079, 6.837], [3.821, 3.359, 5.277], [9.838, 4.365, 10.064], [4.303, 10.235, 7.022], [3.985, 2.175, 2.575], [6.662, 5.64, 3.413], [6.584, 2.786, 3.349], [6.399, 1.166, 7.807], [9.132, 0.454, 5.912], [8.226, 1.222, 9.603], [4.181, 5.799, 4.055], [4.336, 7.457, 7.778], [7.024, 0.041, 1.605], [4.327, 0.06, 1.205], [6.896, 0.392, 4.479], [1.454, 7.238, 3.058], [4.968, 5.759, 10.143], [7.903, 7.079, 5.56], [9.047, 7.179, 0.357], [8.867, 2.54, 7.203], [10.476, 5.844, 4.881], [1.751, 0.05, 5.205], [7.16, 6.955, 8.539], [9.112, 5.438, 7.539], [3.694, 8.214, 10.136], [1.336, 7.86, 0.419], [8.576, 4.12, 5.152], [1.841, 4.08, 3.446], [5.154, 8.069, 5.142], [2.665, 1.803, 7.302], [6.454, 7.733, 1.133], [1.397, 9.81, 2.624], [9.173, 2.066, 3.262], [7.029, 8.478, 3.392], [6.191, 2.45, 0.75], [9.439, 4.785, 2.362], [0.372, 7.363, 8.307], [9.336, 7.468, 2.941], [0.021, 0.612, 8.446], [7.2, 4.064, 8.903], [9.372, 9.866, 3.414], [3.535, 3.664, 0.124], [4.217, 9.308, 3.269], [7.216, 4.787, 0.745], [3.836, 7.151, 1.827], [9.048, 9.099, 8.672]], "Sc": [[2.157, 5.851, 4.409], [7.448, 4.114, 7.017], [6.338, 0.726, 10.221], [0.696, 8.712, 4.239], [3.042, 6.032, 0.282], [0.586, 3.634, 1.795]], "Zr": [[7.884, 3.19, 1.812], [8.119, 2.002, 4.954]]}}, "run_times": ["melt and quench on the learned potential PET-MAD-S 1.6 (with VASP's single points, to correct its pressure), 6 runs (99 atoms): 7,418 to 11,826 s each on 4 vCPUs (AMD EPYC).", "r²SCAN+rVV10 relaxation in VASP, 6 runs (99 atoms): 597 to 2,072 s each on 16 vCPUs (AMD EPYC, Intel Xeon).", "r²SCAN response to a field in VASP, 4 runs (99 atoms): 1,977 to 2,733 s each on 16 vCPUs (AMD EPYC).", "r²SCAN+rVV10 force constants in VASP, 4 runs (99 atoms): 685 to 1,197 s each on 16 vCPUs (AMD EPYC, Intel Xeon).", "r²SCAN+rVV10 elastic constants in VASP, 6 runs (99 atoms): 1,379 to 2,076 s each on 16 vCPUs (AMD EPYC, Intel Xeon).", "HSE06 levels in VASP, 4 runs (99 atoms): 198 to 399 s each on 16 vCPUs (AMD EPYC, Intel Xeon).", "r²SCAN optical spectrum in VASP, 4 runs (99 atoms): 641 to 1,258 s each on 16 vCPUs (AMD EPYC, Intel Xeon)."]}